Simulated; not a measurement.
{"formula": "Ca5MnO6", "space_group": "C2/m", "property": "magnetic ground state among collinear orders", "method": {"name": "r²SCAN+U (U = 1.7 eV on Mn)", "program": "dft", "known_error": "On oxides and halides with a U in our tests, it told rightly whether a magnet has a net moment or is an antiferromagnet in 158 of 184, missed measured ordered moments by 0.3 μB on average, and gave an order to 10 of 11 that really have none. Its competing phases and elements may have used any of our builds. Put on one zero, their energies agreed within 0.13 meV per atom in nine of ten, but about one magnetic run in fifty ended in another state."}, "notes": ["The moments are spins alone, and a site's is that within a sphere whose radius is about 0.4 of its atom's shortest bond.", "A label such as O1 counts that element's sites, in the structure's order.", "In our tests on oxides of divalent Mn or Ni, the gap in r²SCAN with a U was mostly too narrow, by up to 1.8 eV."], "caution": "Some of these results are doubtful; see the notes after them.", "structure": {"cell": {"a": 5.801, "b": 10.053, "c": 5.796, "beta": 109.44}, "sites": [["Ca", "2a", 0, 0, 0], ["Ca", "4g", 0, 0.3353, 0], ["Ca", "4h", 0, 0.167, 0.5], ["Mn", "2d", 0, 0.5, 0.5], ["O", "4i", 0.2557, 0, 0.745], ["O", "8j", 0.2459, 0.3367, 0.7474]], "relaxed_in": "r²SCAN+U (U = 1.7 eV on Mn)", "starting_structure": "a calculated one from the Alexandria database"}, "values": {"magnetic_order": "antiferromagnetic", "kind_of_order_is_decided_in_this_method": false, "net_moment_μB_per_formula_unit": 0.0, "site_moments_μB": {"Mn": [4.36, -4.36], "O1": [0.03, -0.03], "O2": [0.03, -0.03]}, "list_of_orders": [{"order": "the ground state's order (spins opposed in 1/4 of the Mn–Mn pairs at 5.80 Å and all at 6.70 Å)", "energy_meV_per_magnetic_atom": -0.4}, {"order": "spins opposed in half of the Mn–Mn pairs at 5.80 Å and all at 6.70 Å", "energy_meV_per_magnetic_atom": -0.3}, {"order": "spins opposed in 3/4 of the Mn–Mn pairs at 5.80 Å and all at 6.70 Å", "energy_meV_per_magnetic_atom": -0.3}, {"order": "spins opposed in half of the Mn–Mn pairs at 5.80 Å and none at 6.70 Å", "energy_meV_per_magnetic_atom": -0.2}, {"order": "parallel spins", "energy_meV_per_magnetic_atom": 0}]}, "ground_state": {"method": "r²SCAN+U", "program": "dft", "energy_above_hull_meV_per_atom": 15}, "notes_on_the_results": {"notes": ["By their coarse meshes of k-points, the list's energies can be several meV off.", "The lowest orders that were compared lie within 1 meV per magnetic atom of each other, so in this method the crystal would order only below about 10 K, if at all, unless other pairs of spins couple more strongly.", "The magnetic order is undecided, since the lowest states are too close to rank with confidence. One of them has a net moment of 5.0 μB per formula unit, and the values are for another. Spins are opposed in 1/4 of the Mn–Mn pairs at 5.80 Å and in all at 6.70 Å. The spins form alternating (001) layers, 5.5 Å apart.", "This is the lowest state found from six collinear starts. The list's distances and energies, per Mn, are from rougher runs with fewer k-points, on the structure relaxed from parallel spins. With the full k-points, and relaxed only where that promised a gain, this state lies 0.4 meV per Mn below parallel spins. Relaxing this order promised next to no gain, so its structure is the one to which the parallel start relaxed. The gap depends on the order: in r²SCAN+U and on the same k-points, another state, with a net moment of 5.0 μB per formula unit, has a gap that is 0.36 eV narrower. The list leaves out further states, from −0.1 up."]}}